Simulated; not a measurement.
{"material": "amorphous Hf₅₈Si₄₂ oxynitride with 6% N", "family": "amorphous high-κ oxides", "design": {"base": "Hf", "second": "Si", "second_percent": 42, "third": null, "third_percent": 0, "fourth": null, "fourth_percent": 0, "nitrogen": 6}, "nominal_atomic_percent": {"Hf": 19.72, "N": 3.96, "O": 62.05, "Si": 14.28}, "method": "One cell of this glass, which learned potentials quenched from the melt and DFT then relaxed. One cell's values scatter about the glass's. Springs kept the hot anions from pairing. So fast a quench leaves more disorder than a real glass has, and the composition may really crystallise or unmix. VASP then calculated the cells in r²SCAN+rVV10 at one k-point, without spin. A cell counts as relaxed if no force is over 0.15 eV/Å. A learned potential proposes how the ions follow a strain or a field, and directions in which it slides are pinned. That can leave one cell's modulus a fifth too high. The moduli are Voigt's averages, an upper bound. Neighbours are counted within 1.32 times the cation's usual distance to its three nearest anions, and their means are over the cations. The mean bond length averages each kind of bond's median. The formation energy is from the elements' crystals and molecules, whose runs had their own cutoff and k-meshes, with no correction. The electrons' responses are plain r²SCAN's. The spectrum is of independent electrons on a finer mesh, with the empty bands raised by HSE06's shift. Tauc's line is fitted where α is 30,000 to 200,000 per cm, and no gap is given where it ends well below the cells' lowest transitions. The index is at 633 nm, from ε∞ in a finite field, with that spectrum's dispersion.", "check_against_measurements": {"summary": "Against measurements on dense films and bulk glasses of oxides and oxynitrides, this method's mean error, and its root-mean-square error in a change, were: density 1% low and 5% (45 cases); Young's modulus 18% low and 21% (29 cases); index 1% high and 3% (34 cases); dielectric constant κ 3% low and 37% (76 cases); Tauc gap 13% low and 23% (31 cases, and 1 with no value). Over amorphous materials of all sorts, they were 1% high and 2% for 50 bond lengths, and 1% high and 13% for 53 coordination numbers. No formation energy or thermal conductivity was compared.", "properties": {"density": {"bar": "met", "least_change_taken_as_resolved": "12%"}, "Young's modulus": {"bar": "missed, with an error in a change of 21% (23% among films), against a bar of 11% and 64% for predicting no change", "least_change_taken_as_resolved": "26%"}, "refractive index": {"bar": "missed, with an error in a change of 4.1% among films, against a bar of 3.5% and 19% for predicting no change", "least_change_taken_as_resolved": "7%"}, "dielectric constant κ": {"bar": "missed, with an error in a change of 37% (45% among films), against a bar of 15% and 90% for predicting no change", "least_change_taken_as_resolved": "57%"}, "Tauc gap": {"bar": "missed, with an error in a change of 23%, against a bar of 9% and 39% for predicting no change", "least_change_taken_as_resolved": "26%"}, "mean bond length": {"bar": "missed, with an error in a change of 2.7% among films, against a bar of 2% and 22% for predicting no change", "least_change_taken_as_resolved": "4%"}, "mean coordination number": {"bar": "missed, with an error in a change of 13% (15% among films), against a bar of 10% and 69% for predicting no change", "least_change_taken_as_resolved": "17%"}}}, "atoms_in_the_cell": {"Hf": 20, "N": 4, "O": 64, "Si": 15}, "density_g_per_cm3": 6.306, "youngs_modulus_gpa": 112.595, "mean_coordination": 5.171, "mean_bond_length_angstrom": 1.949, "formation_energy_ev_per_atom": -3.232, "static_dielectric_constant": 10.906, "refractive_index": 1.865, "tauc_gap_ev": 5.221, "bulk_modulus_gpa": 96.695, "shear_modulus_gpa": 43.109, "electronic_dielectric_constant": 3.391, "hse06_gap_between_levels_at_gamma_ev": 5.238, "failures": [], "structure_from_the_learned_potential": {"cubic_cell_side_angstrom": 11.029, "positions_angstrom": {"Hf": [[1.236, 7.979, 1.321], [4.807, 5.425, 8.436], [10.628, 2.224, 3.853], [5.526, 0.842, 5.726], [8.847, 10.512, 5.775], [6.988, 4.087, 5.957], [1.524, 3.398, 8.842], [9.582, 4.955, 8.1], [3.677, 8.917, 3.654], [6.254, 8.602, 7.107], [3.827, 0.733, 8.292], [10.809, 5.141, 0.161], [2.038, 6.871, 9.338], [6.875, 2.854, 2.779], [4.056, 4.789, 4.767], [9.224, 7.135, 6.029], [3.827, 6.122, 0.949], [6.271, 6.922, 3.873], [10.117, 1.922, 7.26], [7.04, 10.096, 2.19]], "N": [[5.758, 1.328, 7.727], [6.205, 4.909, 4.288], [1.496, 1.122, 3.94], [7.186, 4.149, 0.973]], "O": [[7.719, 6.842, 0.164], [2.099, 9.722, 2.5], [2.352, 2.778, 1.862], [2.539, 8.999, 5.275], [10.675, 2.41, 1.908], [10.335, 7.212, 0.307], [10.067, 8.866, 5.105], [8.805, 3.425, 6.831], [10.442, 3.245, 8.708], [8.805, 8.869, 10.001], [5.318, 6.919, 7.316], [4.398, 10.588, 9.751], [0.471, 5.473, 9.274], [3.64, 4.865, 2.735], [3.081, 7.593, 2.16], [5.707, 6.476, 1.741], [8.007, 5.704, 6.898], [2.823, 4.942, 8.538], [7.991, 6.144, 2.623], [0.307, 3.901, 4.48], [3.971, 6.679, 10.037], [5.008, 2.594, 2.232], [4.0, 4.223, 0.369], [6.615, 2.266, 4.897], [10.685, 10.698, 3.005], [1.259, 0.645, 1.105], [4.383, 7.032, 4.432], [2.498, 7.735, 7.638], [7.337, 7.713, 5.388], [6.382, 4.846, 9.463], [5.726, 8.998, 3.302], [10.827, 8.147, 2.728], [2.184, 10.282, 7.688], [10.762, 10.962, 6.645], [1.041, 3.16, 6.794], [10.321, 5.105, 2.044], [8.472, 0.818, 7.771], [3.424, 1.101, 6.253], [4.479, 9.603, 6.89], [10.871, 5.517, 6.58], [5.143, 4.283, 6.714], [9.588, 6.092, 4.454], [3.621, 2.847, 4.524], [0.581, 1.088, 8.651], [8.969, 4.775, 10.124], [10.927, 9.407, 8.663], [7.294, 1.019, 2.305], [9.429, 1.358, 5.202], [8.467, 9.939, 3.783], [7.587, 2.589, 9.557], [1.67, 6.048, 0.587], [6.975, 0.186, 9.905], [0.853, 3.288, 10.869], [8.612, 8.967, 1.543], [4.129, 0.16, 4.12], [3.057, 2.238, 9.169], [5.981, 9.597, 0.607], [6.814, 10.382, 5.876], [8.733, 3.662, 3.571], [2.319, 5.247, 5.606], [6.265, 8.878, 9.023], [1.69, 8.444, 10.522], [8.549, 9.04, 7.317], [9.774, 7.118, 8.15]], "Si": [[1.036, 2.261, 1.099], [0.617, 10.669, 7.971], [3.774, 3.498, 1.801], [0.917, 4.52, 5.844], [2.931, 9.04, 6.825], [9.972, 9.276, 3.457], [8.882, 7.964, 0.305], [7.158, 1.252, 8.706], [1.224, 0.037, 2.646], [9.515, 8.641, 8.601], [9.246, 5.178, 3.21], [7.12, 5.812, 1.254], [3.021, 1.336, 4.64], [7.476, 4.006, 10.322], [5.872, 10.025, 10.093]]}}, "structure_relaxed_by_dft": {"cubic_cell_side_angstrom": 11.012, "positions_angstrom": {"Hf": [[1.267, 7.972, 1.326], [4.799, 5.433, 8.429], [10.565, 2.236, 3.804], [5.503, 0.831, 5.719], [8.837, 10.501, 5.746], [6.959, 4.082, 5.975], [1.527, 3.389, 8.814], [9.531, 4.956, 8.103], [3.658, 8.895, 3.662], [6.259, 8.583, 7.066], [3.812, 0.704, 8.309], [10.821, 5.123, 0.152], [2.039, 6.851, 9.348], [6.821, 2.888, 2.822], [4.029, 4.797, 4.776], [9.236, 7.135, 6.012], [3.841, 6.109, 0.948], [6.261, 6.904, 3.86], [10.098, 1.92, 7.239], [7.004, 10.117, 2.23]], "N": [[5.738, 1.324, 7.723], [6.191, 4.871, 4.256], [1.461, 1.111, 3.935], [7.159, 4.159, 0.974]], "O": [[7.739, 6.873, 0.193], [2.103, 9.706, 2.499], [2.308, 2.803, 1.864], [2.515, 8.972, 5.276], [10.626, 2.389, 1.851], [10.355, 7.202, 0.323], [9.969, 8.842, 5.003], [8.745, 3.404, 6.862], [10.437, 3.255, 8.673], [8.836, 8.915, 10.06], [5.284, 6.916, 7.284], [4.439, 10.531, 9.746], [0.459, 5.477, 9.251], [3.628, 4.866, 2.731], [3.107, 7.575, 2.16], [5.713, 6.485, 1.743], [7.986, 5.704, 6.85], [2.824, 4.928, 8.526], [7.993, 6.136, 2.636], [0.285, 3.897, 4.453], [3.991, 6.663, 10.015], [4.974, 2.588, 2.251], [3.998, 4.207, 0.363], [6.607, 2.262, 4.905], [10.631, 10.671, 2.917], [1.276, 0.636, 1.086], [4.378, 7.009, 4.441], [2.502, 7.71, 7.642], [7.332, 7.699, 5.364], [6.417, 4.845, 9.403], [5.7, 8.993, 3.306], [10.865, 8.124, 2.727], [2.184, 10.258, 7.685], [10.747, 10.924, 6.621], [1.038, 3.156, 6.764], [10.331, 5.096, 2.035], [8.458, 0.807, 7.74], [3.403, 1.099, 6.272], [4.475, 9.585, 6.885], [10.82, 5.5, 6.581], [5.097, 4.298, 6.688], [9.614, 6.088, 4.444], [3.587, 2.848, 4.538], [0.57, 1.086, 8.63], [8.975, 4.746, 10.143], [10.91, 9.376, 8.64], [7.232, 1.047, 2.324], [9.434, 1.371, 5.194], [8.408, 10.015, 3.763], [7.589, 2.575, 9.544], [1.703, 6.041, 0.552], [7.007, 0.159, 9.873], [0.861, 3.282, 10.829], [8.697, 8.932, 1.686], [4.104, 0.154, 4.134], [3.035, 2.204, 9.188], [6.097, 9.521, 0.592], [6.795, 10.363, 5.863], [8.731, 3.656, 3.55], [2.282, 5.272, 5.585], [6.314, 8.822, 8.987], [1.699, 8.444, 10.501], [8.548, 9.042, 7.307], [9.698, 7.103, 8.18]], "Si": [[1.023, 2.247, 1.071], [0.614, 10.643, 7.956], [3.745, 3.493, 1.8], [0.892, 4.521, 5.823], [2.929, 9.013, 6.824], [9.856, 9.242, 3.3], [8.92, 7.97, 0.358], [7.153, 1.241, 8.684], [1.202, 0.029, 2.637], [9.477, 8.64, 8.62], [9.263, 5.175, 3.207], [7.126, 5.819, 1.257], [2.984, 1.334, 4.654], [7.467, 3.99, 10.314], [5.922, 9.966, 10.065]]}}, "run_times": ["melt and quench on the learned potential PET-MAD-S 1.6 (with VASP's single points, to correct its pressure), 6 runs (97 to 103 atoms): 8,288 to 8,745 s each on 4 vCPUs (AMD EPYC).", "r²SCAN+rVV10 relaxation in VASP, 6 runs (97 to 103 atoms): 255 to 642 s each on 16 vCPUs (AMD EPYC, Intel Xeon).", "r²SCAN response to a field in VASP, 4 runs (100 to 103 atoms): 965 to 2,135 s each on 16 vCPUs (AMD EPYC, Intel Xeon).", "r²SCAN+rVV10 force constants in VASP, 4 runs (100 to 103 atoms): 779 to 1,253 s each on 16 vCPUs (AMD EPYC).", "r²SCAN+rVV10 elastic constants in VASP, 6 runs (97 to 103 atoms): 756 to 2,100 s each on 16 vCPUs (AMD EPYC, Intel Xeon).", "HSE06 levels in VASP, 4 runs (100 to 103 atoms): 124 to 322 s each on 16 vCPUs (Intel Xeon).", "r²SCAN optical spectrum in VASP, 4 runs (100 to 103 atoms): 471 to 1,011 s each on 16 vCPUs (AMD EPYC, Intel Xeon)."]}